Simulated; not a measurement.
{"formula": "BaSr", "space_group": "Imma", "property": "electric field gradients and quadrupole couplings", "method": {"name": "r²SCAN", "program": "dft", "known_error": "In our tests on 74 crystals, none a known magnet or with a U, 83 quadrupole couplings lay typically 10% from the measured ones, but small ones can be far off, and in four salts with nearly degenerate d orbitals Fe's Mössbauer splittings were mostly 1.6 to 3 times too large."}, "notes": ["The gradients are for atoms at rest. Vzz is the tensor's principal value of largest size. A coupling is the size of eQVzz/h, for the isotope's tabulated quadrupole moment Q (Stone, IAEA, INDC(NDS)-0833, 2021)."], "caution": "Some of these results are doubtful; see the notes after them.", "values": {"sites": {"Ba": {"Vzz_1e21_V_per_m2": 1.98, "asymmetry": 0.44, "isotope": "137Ba", "quadrupole_coupling_size_MHz": 11.3, "highest_NQR_line_MHz": 5.81}, "Sr": {"Vzz_1e21_V_per_m2": -0.49, "asymmetry": 0.61, "isotope": "87Sr", "quadrupole_coupling_size_MHz": 3.6, "highest_NQR_line_MHz": 0.582}}}, "structure": {"cell": {"a": 5.081, "b": 6.991, "c": 13.747}, "sites": [["Ba", "4e", 0, 0.25, 0.124], ["Sr", "4e", 0, 0.25, 0.627]], "relaxed_in": "r²SCAN", "starting_structure": "a calculated one from the Alexandria database"}, "ground_state": {"method": "r²SCAN", "program": "dft", "energy_above_hull_meV_per_atom": 20, "magnetic_order": "antiferromagnetic"}, "notes_on_the_results": {"notes": ["The run for the nuclei lost most of the crystal's weak moments, so its values aren't those of the magnetic state.", "At Sr, a coarser mesh of k-points may change the gradient by up to a quarter, or by 0.04 × 10²¹ V/m² where it is small.", "The remaining notes are on the crystal's structure and ground state.", "The crystal lies 20 meV per atom above another structure of this formula, one built by analogy in space group C2/m.", "Only some starts reach its moments, and DFT often gives such a metal moments that the real one lacks, so this one's may not be real.", "In its magnetic order, a distortion strains the crystal by up to 0.4% and shifts atoms by up to 0.02 Å, which is averaged out in the structure that is given."]}, "run_times": {"this_property": ["r²SCAN single point with electric field gradients, 2 runs (8 atoms, spin-polarised): 4.6 min (480 k-points) and 12 min (864 k-points) on 16 vCPUs."]}}